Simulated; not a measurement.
{"formula": "TiV4Fe", "space_group": "C2/m", "property": "magnetocrystalline anisotropy and orbital moments", "method": {"name": "r²SCAN with spin–orbit coupling, in the projected form, by second variation, summed by tetrahedra, without the spins' canting", "program": "dft", "known_error": "On 20 ferromagnetic metals in our tests, given their measured structures and orders, it had the measured easy direction for 16 and the anisotropy constant within a factor of two for 10, but another order can reverse its sign. r²SCAN has no unique form for spins that can tilt. On 60 random magnets with small cells, in the DFT code but with smearing, older PAW data and coarser k-meshes, the spin–orbit part in its multicollinear form, which we trust less, differed from the projected form's by a median of 21%, and had the other sign for 6."}, "notes": ["The anisotropy is for 0 K, and includes the dipolar energy. We haven't tested the orbital moments against measurements.", "The remaining notes are on the crystal's structure and ground state.", "r²SCAN can give a metal moments that are too large, or that the real one lacks, and can choose the wrong order."], "values": {"anisotropy_constant_MJ_per_m3": 0.092, "anisotropy_energy_meV_per_magnetic_atom": 0.0094, "easy_axis": "b", "hard_axis": "[−0.01 0 1]", "direction_is_clear_of_the_k_point_error": true, "orbital_moments_μB": {"spins along b": {"Ti": -0.001, "V1": -0.017, "V2": -0.018, "Fe": 0.035}, "spins along [101]": {"Ti": -0.002, "V1": -0.013, "V2": -0.019, "Fe": 0.035}}}, "structure": {"cell": {"a": 9.029, "b": 4.228, "c": 5.241, "beta": 125.16}, "sites": [["Ti", "2a", 0, 0, 0], ["V", "4i", 0.3209, 0, 0.6516], ["V", "4i", 0.3432, 0, 0.1725], ["Fe", "2c", 0, 0, 0.5]], "relaxed_in": "r²SCAN", "starting_structure": "a calculated one from the Alexandria database"}, "ground_state": {"method": "r²SCAN", "program": "dft", "energy_above_hull_meV_per_atom": null, "magnetic_order": "antiferromagnetic"}, "notes_on_the_results": {"notes": ["In the calculated order, spins are opposed in all of the V1–V1 pairs at 2.51 Å and in all of the Fe–V1 pairs at 2.52 Å. An element's sites are numbered as they come in the structure. The real crystal's pattern can be another.", "Spin–orbit coupling is added to the collinear state by second variation. In r²SCAN the spin moments within atomic spheres are Ti ±0.13, V1 ±1.12, V2 ±1.18, Fe ±1.90 μB. The magnetic atoms are taken to be those of V1, V2 and Fe.", "The easiest direction is b. Spins along [101] cost 0.0094 meV per magnetic atom more, and along [−0.01 0 1], the hardest, 0.0164. The barrier between the first two is K = 0.092 MJ/m³, to within about 0.004 from the k-points and how they are summed.", "In meV per magnetic atom, the energy along [101] less that along b is made of +0.0080 from spin–orbit coupling in second variation with smearing, +0.0008 from removing the smearing and +0.0006 from the dipolar fields between the atoms (without a sample's shape). Half the change in each element's spin–orbit energy is Ti −0.0004, V +0.0069, Fe +0.0014. That splits what two elements cause together equally between them, and would add up to the first part if second order were exact.", "Orbital moments are means over a site's atoms, projected on orthogonalised (Löwdin) atomic orbitals, in second variation, and positive where parallel to the atom's spin.", "The dipolar part is summed over the spin density of the run without spin–orbit coupling. It leaves out each atom's field on itself, taking an atom to be all the points that lie nearest to it. With touching spheres as the atoms, it would be +0.0007 meV per magnetic atom, in place of +0.0006.", "In its projected form, r²SCAN sees the spin density only along the direction that is being tested, so a tilt of the spins away from that direction has no exchange field. Symmetry lets the spins cant when they lie along some of these directions. The projected form leaves out the energy of that canting, which can exceed the whole anisotropy, and reverse its sign.", "The finest k-mesh has 2,016 points. The directions' energies are summed on it by tetrahedra, which have no smearing but converge more slowly with the k-mesh. The density, the spin and orbital moments and the elements' shares have a Gaussian smearing of 0.1 eV. The PAW data and the cutoff, of 561 eV, are the defaults of the DFT code.", "The remaining notes are on the crystal's structure and ground state.", "The energy above the hull isn't given."]}, "run_times": {"this_property": ["r²SCAN single point (12 atoms, 252 k-points, spin-polarised): 32 s on 8 vCPUs (Intel Xeon).", "NumPy and SciPy, dipolar sum over the spin density: 5 s on 8 vCPUs (Intel Xeon).", "r²SCAN single point with force-theorem magnetic anisotropy, continued from the converged state (12 atoms, 252 k-points, 2,016-point k-mesh for the non-self-consistent bands, spin-polarised): 9.7 min on 8 vCPUs (Intel Xeon).", "Together these used 83 vCPU-minutes."]}}